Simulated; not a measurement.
{"formula": "AgRuCl4", "space_group": "P-1", "property": "band gap", "method": {"name": "HSE06, without phonons or spin–orbit coupling", "program": "dft", "known_error": "In our one test on a magnet of a 4d or 5d metal HSE06's gap was about 2 eV wider than the measured one, and in 44 magnetic insulators of 3d metals it missed by 0.7 eV on average."}, "notes": ["Whether the gap is direct is judged in the zone of the magnetic cell, which is twice as large as the crystal's primitive cell and folds its bands.", "An atomic sphere holds only a third to three quarters of a 4d or 5d ion's spin.", "The remaining notes are on the crystal's structure and ground state.", "r²SCAN+rVV10 can choose the wrong magnetic order, or give one to a crystal that really has none."], "caution": "The crystal's structure or ground state is in some doubt; see the notes after the results.", "structure": {"cell": {"a": 3.583, "b": 5.857, "c": 6.883, "alpha": 76.72, "beta": 87.12, "gamma": 72.27}, "sites": [["Ag", "1a", 0, 0, 0], ["Ru", "1f", 0.5, 0, 0.5], ["Cl", "2i", 0.1321, 0.761, 0.4147], ["Cl", "2i", 0.411, 0.2422, 0.1728]], "relaxed_in": "r²SCAN+rVV10", "starting_structure": "a calculated one from the Alexandria database"}, "values": {"band_gap_eV": 1.51, "gap_type": "indirect", "least_direct_gap_eV": 1.64, "sizes_of_the_largest_moments_within_atomic_spheres_μB": {"Ru": 0.73}}, "ground_state": {"method": "r²SCAN+rVV10", "program": "dft", "energy_above_hull_meV_per_atom": 24, "band_gap_eV": 0.36, "magnetic_order": "antiferromagnetic", "kind_of_order_is_decided_in_this_method": false}, "notes_on_the_results": {"notes": ["The remaining notes are on the crystal's structure and ground state.", "The crystal's relaxation began in space group C2/m with 6 atoms in the primitive cell, and didn't keep that symmetry.", "The magnetic order is undecided, since the lowest states are too close to rank with confidence.", "The gap depends on the order: in r²SCAN+rVV10 and on the same k-points, another state, with a net moment of 1.0 μB per formula unit, has a gap that is 0.12 eV narrower.", "The ground state leaves out spin–orbit coupling, which is strong on Ru, and can change or remove the moments, and with them the order and any gap."]}, "run_times": {"this_property": ["HSE06 single point with band energies (12 atoms, 36 k-points, bands at 9 k-points, spin-polarised): 43 s on 16 vCPUs (AMD EPYC)."]}}